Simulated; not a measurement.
{"formula": "K2MnNp2Se6", "space_group": "C2/m", "property": "effective masses", "method": {"name": "r²SCAN+rVV10 without spin–orbit coupling or phonons, as the bare bands' conductivity masses, averaged over each edge's carriers at 300 K", "program": "The DFT code and BoltzTraP2 26.3.1"}, "notes": ["A carrier's mass is the harmonic mean over directions.", "The distance to the next band is the least at one k-point, among the states within 0.1 eV of the edge.", "The moments are held in their order, which a real crystal may have lost at 300 K. Another order, even of nearly the same energy, can halve or double a heavy mass.", "Values are capped at 50 mₑ. A heavier mass is only rough, and the interpolation's noise can make it far too light.", "In reality an actinide's 5f bands are much changed by spin–orbit coupling and by correlation, which are left out, so the figures for any edge that is made of them are only a rough guide.", "The remaining notes are on the crystal's structure and ground state.", "A partly filled 5f shell has several states in r²SCAN, and a calculation can end in one that is up to 0.1 eV per atom above the lowest, with another gap and another ranking of the magnetic orders.", "The ground state's moments on neptunium are the spins alone, without the orbital moments that spin–orbit coupling brings. The real moments on neptunium, and their order, may be quite different, or they may vanish.", "r²SCAN puts the filled 5f levels of neptunium too high and the empty ones too low, so the real gap may be much wider than r²SCAN's.", "r²SCAN+rVV10 can choose the wrong magnetic order, or give one to a crystal that really has none."], "caution": "Some of these results are doubtful; see the notes after them.", "structure": {"cell": {"a": 7.055, "b": 12.205, "c": 8.045, "beta": 106.91}, "sites": [["K", "4g", 0, 0.1661, 0], ["Mn", "2c", 0, 0, 0.5], ["Np", "4h", 0, 0.3337, 0.5], ["Se", "4i", 0.2588, 0, 0.3011], ["Se", "8j", 0.2313, 0.1646, 0.701]], "relaxed_in": "r²SCAN+rVV10", "starting_structure": "a calculated one from the Alexandria database"}, "values": {"electron_mass_mₑ": 28, "electron_masses_by_direction_mₑ": {"along b": 15, "along a": 24, "normal to the ab plane": "over 50"}, "electron_density_of_states_mass_mₑ": 18, "effective_density_of_conduction_states_at_300_K_per_cm3": 2e+21, "distance_to_the_next_conduction_band_of_its_spin_eV": 0.01, "hole_mass_mₑ": 14, "hole_masses_by_direction_mₑ": {"along a": 8.6, "along b": 10, "normal to the ab plane": "over 50"}, "hole_density_of_states_mass_mₑ": 11, "effective_density_of_valence_states_at_300_K_per_cm3": 8.7e+20, "distance_to_the_next_valence_band_of_its_spin_eV": 0.01}, "ground_state": {"method": "r²SCAN+rVV10", "program": "dft", "energy_above_hull_meV_per_atom": 40, "magnetic_order": "antiferromagnetic"}, "notes_on_the_results": {"notes": ["Electrons: 15.3 mₑ along b, 23.5 along a and 1100 normal to the ab plane, with a harmonic mean of 27.5. Their density-of-states mass, with all bands and valleys, is 18.3 mₑ. At the edge's own wavevector, the next band of its spin lies 0.11 eV higher. Among the states within 0.1 eV of the edge, that vertical distance falls to about 0.01 eV.", "Holes: 8.62 mₑ along a, 10.5 along b and 220 normal to the ab plane, with a harmonic mean of 13.9. Their density-of-states mass, with all bands and valleys, is 10.6 mₑ. At the edge's own wavevector, the next band of its spin lies 0.11 eV lower. Among the states within 0.1 eV of the edge, that vertical distance falls to about 0.01 eV.", "The gap of these bands, 0.87 eV, is well under HSE06's, 1.88, so their edges may be other states than the real ones, or have other shapes.", "The magnetic cell is twice as large as the crystal's primitive cell. That folds the bands, so the next band can be the same one, brought from another wavevector."], "on_the_method": {"known_error": "We have no test on magnets or on bands as narrow as its electrons' and holes', whose masses depend strongly on the functional, and whose real carriers often hop as small polarons."}}, "run_times": {"this_property": ["r²SCAN+rVV10 single point with band energies, 5 runs (22 atoms, 72 k-points, spin-polarised): from 94 s (bands at 27 k-points) to 14 min (bands at 320 k-points) on 16 vCPUs, summing to 34 min.", "BoltzTraP2, band interpolation and Boltzmann transport (22 atoms, 20 bands, 177 irreducible k-points): 6 s on 4 vCPUs (AMD EPYC).", "Together these used 9.1 vCPU-hours."]}}